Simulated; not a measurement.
{"formula": "PdSnS", "space_group": "Pca2_1", "property": "electronic permittivity and Born charges", "method": {"name": "HSE06 perturbation theory, with the ions held, on the structure from r²SCAN", "program": "dft", "known_error": "In our tests of HSE06 on 19 crystals without moments, the electronic permittivity was typically 2% from the measured one, and at worst 35% too low."}, "notes": ["The structure's stability wasn't tested in HSE06.", "The values leave out spin–orbit coupling."], "caution": "Some of these results are doubtful; see the notes after them.", "values": {"electronic_permittivity": null, "refractive_index": null, "principal_refractive_indices": null, "birefringence": null, "reflectance_below_the_gap": null, "electronic_polarisability_Å3_per_formula_unit": null, "electronic_permittivity_tensor": null, "born_charges_e": null}, "structure": {"cell": {"a": 6.181, "b": 6.186, "c": 6.15}, "sites": [["Pd", "4a", 0.0062, 0.2346, 0], ["Sn", "4a", 0.1128, 0.6354, 0.1096], ["S", "4a", 0.1228, 0.1299, 0.3764]], "relaxed_in": "r²SCAN", "starting_structure": "a calculated one from the Open Quantum Materials Database"}, "ground_state": {"method": "r²SCAN", "program": "dft", "energy_above_hull_meV_per_atom": 0, "magnetic_order": "none"}, "notes_on_the_results": {"notes": ["The numbers that follow are only as calculated, and are too unsure to count as results. The response to a field didn't converge with the k-points of our usual mesh, and no finer one was run.", "Electronic permittivity ε∞, with the ions held: 19.92 along a, 16.93 along b and 19.62 along c, with a mean of 18.82. Well below the gap and above the vibrations, the mean gives a refractive index of 4.339, and the birefringence is 0.349.", "Born charges in e, as means over directions: Pd −1.61 (principal values −2.52, −1.41 and −0.91), Sn +3.91 (principal values +3.57, +3.70 and +4.44), S −2.29 (principal values −2.89, −2.54 and −1.45).", "Where the gap without exact exchange is narrow or closed, as it is here, HSE06's electronic permittivity can be far off.", "The remaining notes are on the crystal's structure and ground state.", "In r²SCAN, a gap as narrow as this crystal's is often half the real one, or less."]}, "run_times": {"this_property": ["HSE06 single point (12 atoms, 36 k-points): 22 s on 16 vCPUs (AMD EPYC).", "HSE06 DFPT permittivity and Born charges with their ground state (12 atoms, 36 k-points): 18 min on 16 vCPUs (AMD EPYC).", "Together these used 5.0 vCPU-hours."]}}